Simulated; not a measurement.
{"formula": "Ba3Pt3Sn", "space_group": "Cmcm", "property": "relaxed structure and formation energy", "method": {"name": "r²SCAN", "program": "our DFT code", "known_error": "On alloys and other crystals with few anions or none in our tests, it missed measured formation enthalpies by 0.05 eV per atom and volumes by 1.5% on average. Its competing phases and elements may have used any of our builds. Put on one zero, their energies agreed within 0.13 meV per atom in nine of ten, but about one magnetic run in fifty ended in another state."}, "notes": ["A learned potential took the relaxation's first steps, and DFT finished it. No distortion of lower symmetry was looked for, except any that an order of spins or orbitals brings, so the crystal may be unstable against one.", "The values with spin–orbit coupling rest on a further run, with no atom moved. All the others leave it out. In our tests on six compounds, our DFT code and VASP differed by 0.01 eV per atom on average in the coupling's effect on the formation energy.", "The hull is built from a list of measured and predicted phases of these elements, in the same method. Most of those were relaxed by a learned potential and then loosely by DFT, which in a few left the potential's cell as it was.", "In our tests the cohesive energies of 22 transition metals missed by 0.4 eV per atom on average, and a compound carries its elements' errors in proportion.", "The states at the Fermi level are averaged over about 0.1 eV.", "A label such as Ba1 counts that element's sites, in the structure's order.", "The formation energy is relative to bcc Ba, fcc Pt and grey Sn.", "Our list of phases has no other structure of this formula, so none was compared.", "r²SCAN puts grey tin, the reference for Sn, about 0.1 eV per atom too far below white tin, the metal (against the real difference in Mehl et al., arXiv:2010.07168). So a metal's formation energy can be about 0.1 eV too high for each Sn atom, as our fit to measured intermetallics also finds, with a wide scatter. That changes its energy above the hull only where elemental Sn is a competing phase."], "structure": {"cell": {"a": 4.618, "b": 11.592, "c": 14.981}, "sites": [["Ba", "4c", 0, 0.0101, 0.25], ["Ba", "8f", 0, 0.2766, 0.6055], ["Pt", "4c", 0, 0.329, 0.25], ["Pt", "8f", 0, 0.4306, 0.0853], ["Sn", "4a", 0, 0, 0]], "relaxed_in": "r²SCAN", "before_relaxation": {"source": "a calculated one from the Alexandria database", "space_group": "Cmcm", "cell": {"a": 4.62, "b": 11.752, "c": 15.165}, "sites": [["Ba", "4c", 0, 0.0093, 0.25], ["Ba", "8f", 0, 0.2773, 0.6056], ["Pt", "4c", 0, 0.3256, 0.25], ["Pt", "8f", 0, 0.4286, 0.0864], ["Sn", "4a", 0, 0, 0]]}}, "values": {"formation_energy_eV_per_atom": -0.834, "energy_above_hull_meV_per_atom": 89, "cohesive_energy_eV_per_atom": 4.61, "band_gap_eV": 0.0, "states_at_fermi_level_per_eV_per_atom": 0.65, "unenhanced_sommerfeld_coefficient_mJ_per_K2_per_mol_of_atoms": 1.53, "density_g_per_cm3": 9.24, "volume_Å3_per_atom": 28.64, "magnetic_order": "none", "formation_energy_with_spin_orbit_eV_per_atom": -0.797, "band_gap_with_spin_orbit_eV": 0.0, "states_at_fermi_level_with_spin_orbit_per_eV_per_atom": 0.69, "dimensions_of_bonding": 3, "is_polar": false, "nearest_neighbours_Å": {"Pt–Pt": 2.73, "Pt–Sn": 2.76, "Ba–Pt": 3.12}, "neighbours": {"Ba1": "7 Pt (2 at 3.12, 4 at 3.50 and 1 at 3.70 Å, the nearest two 95° apart), 2 Sn at 3.75 Å and 6 Ba (2 at 3.97 and 4 at 4.02 Å)", "Ba2": "6 Pt at 3.35 to 3.41 Å, 3 Sn (1 at 3.57 and 2 at 3.81 Å) and 5 Ba (2 at 3.96, 1 at 3.97 and 2 at 4.02 Å)", "Pt1": "2 Pt at 2.73 Å (129° apart) and 7 Ba (2 at 3.12, 4 at 3.39 and 1 at 3.70 Å)", "Pt2": "2 Pt at 2.73 and 3.02 Å, 2 Sn at 2.76 Å and 6 Ba at 3.35 to 3.50 Å", "Sn": "4 Pt at 2.76 Å and 8 Ba (2 at 3.57, 2 at 3.75 and 4 at 3.81 Å) [icosahedron]"}, "lowest_mixture_of_other_formulas": [{"formula": "BaPt", "space_group": "P6_3/mmc", "share_of_atoms": 0.571, "formation_energy_eV_per_atom": -0.893, "structure_is_from": "the Materials Project"}, {"formula": "BaPtSn", "space_group": "P2_13", "share_of_atoms": 0.429, "formation_energy_eV_per_atom": -0.963, "structure_is_by_analogy": true}], "energy_above_that_mixture_meV_per_atom": 89}, "notes_on_the_results": {"notes": ["No lower state came from starting with parallel or opposed spins."]}, "run_times": {"relaxation_and_ground_state": ["The learned potential PET-MAD, first guess at the structure, which DFT may not use (14 atoms): 13 s on 4 vCPUs (AMD EPYC).", "Our DFT code, r²SCAN single point, 2 runs (14 atoms): 31 s (96 k-points, light settings) and 42 s (24 k-points, spin-polarised) on 4 vCPUs (Intel Xeon).", "Our DFT code, r²SCAN single point, 9 runs: from 15 s (14 atoms, 96 k-points, spin-polarised, light settings) to 43 s (28 atoms, 48 k-points, spin-polarised, light settings) on 16 vCPUs (Intel Xeon), summing to 4.0 min.", "Our DFT code, r²SCAN relaxation (14 atoms, 96 k-points, 6 steps): 22 s on 16 vCPUs (Intel Xeon).", "Our DFT code, r²SCAN single point with band energies (14 atoms, 180 k-points, bands at 112 k-points): 28 s on 16 vCPUs (Intel Xeon).", "Our DFT code, r²SCAN single point with density of states (14 atoms, 54 k-points, 432-point k-mesh for the density of states): 20 s on 16 vCPUs (Intel Xeon).", "Our DFT code, r²SCAN+SOC single point with density of states (14 atoms, 54 k-points, 432-point k-mesh for the density of states): 2.0 min on 16 vCPUs (Intel Xeon).", "Together these used 2.0 vCPU-hours."]}}